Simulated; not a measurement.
{"formula": "In2TeSe4", "space_group": "I4/m", "property": "dielectric response", "method": {"name": "r²SCAN perturbation theory for the field, and r²SCAN+rVV10 finite displacements for the vibrations, at 0 K", "program": "dft", "known_error": "In our tests against measurements, in r²SCAN, electronic permittivities of main-group and closed-shell compounds were typically 4% too high (65 crystals), and static ones under 20 were 4% off (85, mostly measured at room temperature)."}, "notes": ["The indices and the reflectance, at normal incidence, hold well below the gap and above the vibrations, and the polarisability is by Clausius and Mossotti's relation. A single permittivity is a mean over directions, and the single index and the reflectance follow from the mean electronic permittivity. The principal indices are listed lowest first, and the birefringence is their spread.", "Tensors have x along a and y in the plane of a and b, and a Born tensor is that of the atom at its site's listed position, with a row for each direction of the field.", "The listed frequencies are harmonic, at Γ and transverse, with each degenerate set given once. Stability away from Γ wasn't calculated.", "The values leave out spin–orbit coupling.", "The remaining notes are on the crystal's structure and ground state.", "The gap in r²SCAN+rVV10 is typically 20 to 30% too narrow, by our tests."], "values": {"static_permittivity": 18.5, "electronic_permittivity": 9.07, "ionic_permittivity": 9.41, "refractive_index": 3.01, "principal_refractive_indices": [2.689, 3.161, 3.161], "birefringence": 0.472, "reflectance_below_the_gap": 0.252, "electronic_polarisability_Å3_per_formula_unit": 34.7, "static_permittivity_tensor": [[22.6, 0, 0], [0, 22.6, 0], [0, 0, 10.3]], "electronic_permittivity_tensor": [[9.99, 0, 0], [0, 9.99, 0], [0, 0, 7.23]], "born_charges_e": [{"site": "In", "mean": 3.07, "tensor": [[2.76, 1.03, 0], [-1.03, 2.76, 0], [0, 0, 3.68]]}, {"site": "Te", "mean": 3.14, "tensor": [[4.98, -1.22, 0], [1.22, 4.98, 0], [0, 0, -0.55]]}, {"site": "Se", "mean": -2.32, "tensor": [[-1.43, -0.12, 0], [0.29, -3.82, 0], [0, 0, -1.7]]}], "infrared_active_frequencies_cm-1": [78, 97, 113, 194, 196], "permittivity_that_each_adds": [0.13, 0.22, 7.41, 0.79, 0.86], "other_optical_frequencies_cm-1": [52, 111, 132, 140, 156, 179, 185, 244], "highest_polar_longitudinal_frequency_cm-1": 224}, "structure": {"cell": {"a": 7.566, "c": 6.967}, "sites": [["In", "4d", 0, 0.5, 0.25], ["Te", "2a", 0, 0, 0], ["Se", "8h", 0.1891, 0.3236, 0]], "relaxed_in": "r²SCAN+rVV10", "starting_structure": "a calculated one from the Alexandria database"}, "ground_state": {"method": "r²SCAN+rVV10", "program": "dft", "energy_above_hull_meV_per_atom": 0, "magnetic_order": "none"}, "notes_on_the_results": {"notes": ["Of the 9.41 that the ions add to the mean permittivity, 7.41 comes from the vibration at 113 cm⁻¹ (kinetic energy 51% Se and 48% Te), 0.86 from that at 196 cm⁻¹ (60% Se and 36% In) and 0.79 from that at 194 cm⁻¹ (49% In and 48% Se). The lowest vibration that adds 0.1 or more is at 78 cm⁻¹ (42% Se, 29% Te and 29% In), and adds 0.13. The polar vibrations' mean frequency, weighted by what each adds and taken over inverse squares, is 119 cm⁻¹.", "The lowest optical vibration's kinetic energy is 70% In and 30% Se, and the highest one's 57% Se and 43% In.", "The structure's symmetry forbids piezoelectricity."]}, "run_times": {"this_property": ["r²SCAN+rVV10 finite-difference Γ-point phonons with their ground state (7 atoms, 72 k-points): 75 s on 16 vCPUs (AMD EPYC).", "r²SCAN DFPT permittivity and Born charges with their ground state (7 atoms, 72 k-points, 480-point k-mesh for the field's response in a reduced basis): 2.5 min on 16 vCPUs (AMD EPYC).", "Together these used 61 vCPU-minutes."]}}